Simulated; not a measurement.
{"conductor": "Al3Sc (L12)", "boundary": "Σ5 (310)[001] symmetric tilt boundary", "disorientation_deg": 36.9, "guest": "S in place of Sc", "series": ["The resistance that guests add to the Σ5 (310)[001] symmetric tilt boundary of Al3Sc (L12)", "The resistance that S adds to conductors' grain boundaries"], "method": "Landauer transmission at zero bias between two semi-infinite perfect crystals, from plane-wave PAW DFT in our DFT code, in r²SCAN, PBEsol and LAK (the meta-GGA of Lebeda, Aschebrock and Kümmel), all on one structure. The junction's potential comes from a slab of 156 atoms, with about 15 Å or more of each crystal, k-points that span 38 Å or more, a Gaussian smearing of 0.1 eV and no search for lower electronic states. Each crystal's potential comes from a bulk run of its own. The plane waves fade out smoothly around 330 eV in r²SCAN, 300 eV in PBEsol and 570 eV in LAK. The conductance per area, G, is averaged over the electrons' energies at 300 K, with the atoms at rest, and is summed over 568 inequivalent k-points in r²SCAN, which the program refined. With G₁ and G₂ the perfect crystals' ballistic conductances, the specific resistance is 1/G − (1/G₁ + 1/G₂)/2, a formula that takes the arriving electrons' directions to be randomised. 1 fΩ m² is 10⁻¹⁵ Ω m². Those sizes and methods are of the cell with 1.89 guests per nm². The clean boundary has the same cutoffs, in its own repeat.", "structure_found_by": "The clean boundary is flat, ordered and at 0 K. 14,203 trials on interatomic potentials, ranked by the learned potential PET-MAD, proposed its forms, at the crystal's own composition. r²SCAN relaxed the best in a periodic bicrystal, whose boundaries are about 15 Å apart, and this is the lowest that ended soundly, or the simplest that ties with it. It was then set between two perfect crystals at r²SCAN's lattice, which were held at the offset of that bicrystal's grains, and r²SCAN relaxed the 21 Å between them again, in a slab with about 7 Å or more of each. At 0.95 guests per nm², a learned potential proposed the guest's sites, r²SCAN relaxed 6 of them, and the lowest sound one was taken. Each denser cell starts from that site in a smaller repeat, with no new search, so it needn't be the lowest form at its coverage, and whether it would form wasn't calculated. Every cell was relaxed as a bicrystal with guests at one of its two boundaries, whose grains could part and slide, and then between perfect crystals as the clean one was. The guests are an ordered array, and not a random one. The dilute guest had no moment over 0.1 μB, so no cell has spin.", "tests": "On 15 ordered grain boundaries in 11 conductors, 25 Å of each crystal in the slab changed the resistance by at most 0.5%. Relaxing a region about 10 Å thicker around each of those boundaries changed its resistance by at most 2%. As a second code, SIESTA with TBtrans repeated 200 of our smaller ordered boundaries in PBEsol, on the same structures and by the same formula. Of those, 95 had a guest, and 183 were drawn at random. It gave no result on 2 more. Our DFT code's whole resistance differed from SIESTA's by a median 1.3%, and by at most 20%. In seven null tests, in which the guest was the host's own atom in a shaken supercell, the resistance came within 1.5% of the clean boundary's, and our margin for a real change is twice that. Without the refined run, what the guests add in the main method moved by a median 0.2% of the clean boundary's resistance, and by at most 3%, in 51 cells of 19 cases. A null test at copper's coherent twin was then 3.6% off, so without that run the margin is 7% at a boundary that reflects under a tenth.", "lab_check": "We found no usable measurement of what a known amount of an impurity adds to a boundary's resistance. On elemental metals' clean boundaries this method missed its lab check, as in earlier studies, since real polycrystals resisted up to several times as much.", "the_dilute_site": {"about": "In r²SCAN, PBEsol and RPBE, on r²SCAN's structures, scaled to each method's lattice, at a fixed length and at 0 K. A negative energy favours the boundary over the guest's lowest such site in the bulk. In 20 tests, twice the area moved such an energy by about 0.04 eV on average (3 to 6% of the mean size), and by 0.2 eV at most. The lab check above isn't of these energies.", "sort": "in place of Sc", "distance_from_the_boundary's_plane_A": 2.45, "segregation_energy_eV": {"r²SCAN": -1.74, "PBEsol": -1.64, "RPBE": -1.52}}, "by_coverage": [{"guests_per_nm2": 0.95, "guests'_spacing_along_their_rows_and_between_those_A": [8.2, 12.9], "doubts": ["Some of these results are doubtful; see the notes after them."], "results": {"r²SCAN": {"specific_resistance_fOhm_m2": 2.03, "conductance_per_fOhm_m2": 0.266, "perfect_crystal's_ballistic_conductance_per_fOhm_m2": 0.579, "percent_of_channels_reflected": 54.1, "program's_estimate_of_the_k_sum's_error_in_the_conductance_percent": 0.8}, "PBEsol": {"specific_resistance_fOhm_m2": 1.98, "conductance_per_fOhm_m2": 0.2702, "perfect_crystal's_ballistic_conductance_per_fOhm_m2": 0.582, "percent_of_channels_reflected": 53.5, "program's_estimate_of_the_k_sum's_error_in_the_conductance_percent": 0.7}, "LAK": {"specific_resistance_fOhm_m2": 2.08, "conductance_per_fOhm_m2": 0.2624, "perfect_crystal's_ballistic_conductance_per_fOhm_m2": 0.578, "percent_of_channels_reflected": 54.6, "program's_estimate_of_the_k_sum's_error_in_the_conductance_percent": 0.8}}, "clean_boundary's_specific_resistance_fOhm_m2": {"r²SCAN": 1.79, "PBEsol": 1.76, "LAK": 1.81}, "added_resistance_fOhm_m2": {"r²SCAN": 0.24, "PBEsol": 0.22, "LAK": 0.27}, "added_as_percent_of_the_clean": {"r²SCAN": 13, "PBEsol": 13, "LAK": 15}, "agreement": "All 3 methods with a value have it raise the resistance, by 13% to 15%.", "in_r²SCAN": {"guest's_neighbours_within_1.25_times_its_shortest_bonds_A": {"Al": [2.37, 2.37, 2.49], "Sc": [2.58, 2.7]}, "widening_over_the_clean_boundary_A": 0.06, "grains'_slide_from_the_start_A": 0.02, "largest_change_in_a_distance_under_3.5_A_from_the_start_A": 0.02, "guest's_Bader_charge_e": "left out, as the program doubted its basins"}, "notes_on_the_results": {"doubts": ["In r²SCAN and PBEsol and LAK this cell or the clean one lacks the second, refined self-consistent run, so their difference is less sure."]}}, {"guests_per_nm2": 1.89, "guests'_spacing_along_their_rows_and_between_those_A": [4.1, 12.9], "doubts": ["Some of these results are doubtful; see the notes after them."], "results": {"r²SCAN": {"specific_resistance_fOhm_m2": 2.16, "conductance_per_fOhm_m2": 0.2572, "perfect_crystal's_ballistic_conductance_per_fOhm_m2": 0.579, "percent_of_channels_reflected": 55.5, "program's_estimate_of_the_k_sum's_error_in_the_conductance_percent": 0.8}, "PBEsol": {"specific_resistance_fOhm_m2": 2.07, "conductance_per_fOhm_m2": 0.2638, "perfect_crystal's_ballistic_conductance_per_fOhm_m2": 0.581, "percent_of_channels_reflected": 54.6, "program's_estimate_of_the_k_sum's_error_in_the_conductance_percent": 0.7}, "LAK": {"specific_resistance_fOhm_m2": 2.23, "conductance_per_fOhm_m2": 0.2526, "perfect_crystal's_ballistic_conductance_per_fOhm_m2": 0.577, "percent_of_channels_reflected": 56.2, "program's_estimate_of_the_k_sum's_error_in_the_conductance_percent": 0.7}}, "clean_boundary's_specific_resistance_fOhm_m2": {"r²SCAN": 1.79, "PBEsol": 1.76, "LAK": 1.81}, "added_resistance_fOhm_m2": {"r²SCAN": 0.37, "PBEsol": 0.31, "LAK": 0.42}, "added_as_percent_of_the_clean": {"r²SCAN": 21, "PBEsol": 18, "LAK": 23}, "agreement": "All 3 methods with a value have it raise the resistance, by 18% to 23%.", "in_r²SCAN": {"guest's_neighbours_within_1.25_times_its_shortest_bonds_A": {"Al": [2.34, 2.34], "Sc": [2.49, 2.74]}, "widening_over_the_clean_boundary_A": 0.26, "grains'_slide_from_the_start_A": 0.1, "largest_change_in_a_distance_under_3.5_A_from_the_start_A": 0.58, "guest's_Bader_charge_e": "left out, as the program doubted its basins"}, "notes_on_the_results": {"doubts": ["In r²SCAN and PBEsol and LAK this cell or the clean one lacks the second, refined self-consistent run, so their difference is less sure."]}}], "the_boundary": {"about": "In r²SCAN, for the clean boundary in the periodic bicrystal. A bond joins unlike atoms within 3.61 Å. An atom is disturbed if its neighbours lie, as a root mean square, over a tenth of the shortest bond from their places in either grain.", "lattice_constants_A": [4.087, 4.087, 4.087], "energy_J_m2": 0.948, "excess_volume_A3_per_A2": 0.36, "repeat's_area_A2": 52.8, "the_boundary's_plane_is": "no mirror or glide plane", "disturbed_atoms_per_nm2": 36.0, "net_bonds_missing_per_nm2": 7.6, "shortest_distances_A": {"bicrystal": {"Al–Al": 2.54, "Al–Sc": 2.85, "Sc–Sc": 3.39}, "bulk": {"Al–Al": 2.89, "Al–Sc": 2.89, "Sc–Sc": 4.09}}}, "structure_at_1.89_guests_per_nm2": {"guest's_place_among_the_atoms_between_counted_from_0": 25, "repeat_in_the_plane_A": [[4.0866, 0.0, 0.0], [0.0, 12.923, 0.0]], "lower_crystal": {"fills_the_heights_below_A": 4.18, "vectors_A": [[4.0866, 0.0, 0.0], [0.0, 12.923, 0.0], [0.0, -3.8769, 1.2923]], "atoms_A": [["Sc", 3.065, 3.48, 4.503], ["Al", 5.108, 1.542, 5.149], ["Al", 5.108, 4.126, 6.442], ["Al", 3.065, 2.188, 7.088]]}, "atoms_between_A": [["Al", 3.065, 9.952, 4.508], ["Sc", 3.065, 3.473, 4.513], ["Al", 1.021, 8.011, 5.149], ["Al", 1.021, 1.532, 5.168], ["Al", 3.065, 6.069, 5.776], ["Sc", 3.065, 12.531, 5.827], ["Al", 1.022, 4.119, 6.43], ["Al", 1.022, 10.614, 6.474], ["Al", 3.065, 2.177, 7.122], ["Sc", 3.065, 8.675, 7.089], ["Al", 1.022, 6.703, 7.68], ["Al", 1.022, 0.267, 7.796], ["Sc", 3.065, 4.742, 8.328], ["Al", 3.065, 11.261, 8.453], ["Al", 1.022, 9.316, 9.066], ["Al", 1.022, 2.868, 9.088], ["Al", 3.065, 7.27, 9.576], ["Sc", 3.065, 0.961, 9.761], ["Al", 1.022, 5.433, 10.278], ["Al", 1.022, 11.943, 10.414], ["Sc", 3.065, 9.933, 11.032], ["Al", 3.065, 3.632, 11.109], ["Al", 1.022, 7.828, 11.382], ["Al", 1.022, 1.694, 11.758], ["Al", 3.065, 12.559, 12.43], ["S", 3.065, 7.619, 12.502], ["Al", 1.022, 4.406, 12.782], ["Al", 1.022, 10.776, 12.972], ["Sc", 3.065, 2.356, 13.889], ["Al", 1.022, 0.305, 14.139], ["Al", 1.022, 6.803, 14.432], ["Sc", 3.065, 9.087, 14.518], ["Al", 1.022, 4.309, 15.402], ["Al", 1.022, 10.873, 15.672], ["Al", 3.065, 12.729, 15.946], ["Al", 3.065, 6.384, 16.11], ["Sc", 1.022, 1.728, 16.695], ["Al", 1.022, 8.31, 16.697], ["Al", 3.065, 3.7, 17.191], ["Al", 3.065, 10.109, 17.356], ["Sc", 1.022, 5.646, 18.031], ["Al", 1.022, 12.096, 18.069], ["Al", 3.065, 1.103, 18.625], ["Al", 3.065, 7.593, 18.672], ["Al", 1.022, 3.055, 19.267], ["Sc", 1.022, 9.52, 19.39], ["Al", 3.065, 4.989, 19.947], ["Al", 3.065, 11.472, 19.968], ["Sc", 1.022, 0.485, 20.593], ["Al", 1.022, 6.926, 20.619], ["Al", 3.065, 2.415, 21.235], ["Al", 3.065, 8.874, 21.286], ["Sc", 1.022, 4.34, 21.891], ["Al", 1.022, 10.83, 21.928], ["Al", 3.065, 12.762, 22.557], ["Al", 3.065, 6.278, 22.547], ["Al", 1.022, 1.77, 23.197], ["Sc", 1.022, 8.232, 23.207], ["Al", 3.065, 3.703, 23.844], ["Al", 3.065, 10.17, 23.86], ["Al", 1.022, 5.632, 24.489], ["Sc", 1.022, 12.11, 24.505], ["Al", 3.065, 7.572, 25.142], ["Al", 3.065, 1.122, 25.138]], "upper_crystal": {"fills_the_heights_above_A": 25.472, "vectors_A": [[-4.0866, 0.0, 0.0], [0.0, -12.923, 0.0], [0.0, 3.8769, 1.2923]], "atoms_A": [["Sc", 1.022, 9.514, 19.334], ["Al", -1.021, 11.453, 19.98], ["Al", -1.021, 8.868, 21.272], ["Al", 1.022, 10.807, 21.918]]}}, "run_times": ["r²SCAN relaxation between two leads, in our DFT code (108 atoms): 12 s on one H200.", "r²SCAN relaxation of a bicrystal and its third vector, in our DFT code, 4 runs (88 to 176 atoms): 22 to 218 s each on 32 vCPUs (AMD EPYC, AMD EPYC 9755, Intel Xeon).", "r²SCAN relaxation between two leads, in our DFT code, 2 runs (108 to 216 atoms): 148 to 395 s each on 32 vCPUs (AMD EPYC 9755).", "r²SCAN transmission in our DFT code (312 atoms): 243 s on one H100.", "PBEsol transmission in our DFT code (312 atoms): 222 s on one H100.", "LAK transmission in our DFT code, 2 runs (156 to 312 atoms): 126 to 501 s each on one H100.", "r²SCAN transmission in our DFT code, 2 runs (156 atoms): 1,113 to 2,463 s each on 32 vCPUs (AMD EPYC 9755, Intel Xeon).", "PBEsol transmission in our DFT code, 2 runs (156 atoms): 953 to 1,074 s each on 32 vCPUs (AMD EPYC 9755, Intel Xeon).", "LAK transmission in our DFT code (156 atoms): 3,780 s on 32 vCPUs (Intel Xeon)."]}